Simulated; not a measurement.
{"formula": "K2MnZr2Se6", "space_group": "C2/m", "property": "magnetic ground state among collinear orders", "method": {"name": "r²SCAN+rVV10", "program": "dft", "known_error": "On insulators without a U in our tests, it told rightly whether a magnet has a net moment or is an antiferromagnet in 124 of 135, missed measured ordered moments by 0.4 μB on average, and gave an order to 9 of 22 that really have none. Its competing phases and elements may have used any of our builds. Put on one zero, their energies agreed within 0.13 meV per atom in nine of ten, but about one magnetic run in fifty ended in another state."}, "notes": ["The moments are spins alone, and a site's is that within a sphere whose radius is about 0.4 of its atom's shortest bond.", "Without a U, the gap in r²SCAN+rVV10 of a compound with moments on an open d shell can be several times too narrow.", "The nearest spins form triangles, whose three spins can't all be opposed. So a non-collinear order, which this search leaves out, may be lower."], "caution": "Some of these results are doubtful; see the notes after them.", "values": {"magnetic_order": "antiferromagnetic", "kind_of_order_is_decided_in_this_method": true, "net_moment_μB_per_formula_unit": 0.0, "site_moments_μB": {"Mn": [4.41, -4.41]}, "list_of_orders": [{"order": "the ground state's order (spins opposed in 2/3 of the Mn–Mn pairs at 6.73 Å and all at 8.02 Å)", "energy_meV_per_magnetic_atom": -4.2}, {"order": "spins opposed in 2/3 of the Mn–Mn pairs at 6.73 Å and none at 8.02 Å", "energy_meV_per_magnetic_atom": -4.2}, {"order": "spins opposed in none of the Mn–Mn pairs at 6.73 Å and all at 8.02 Å", "energy_meV_per_magnetic_atom": -0.1}, {"order": "parallel spins", "energy_meV_per_magnetic_atom": 0}]}, "structure": {"cell": {"a": 6.728, "b": 11.651, "c": 8.016, "beta": 106.03}, "sites": [["K", "4g", 0, 0.165, 0], ["Mn", "2c", 0, 0, 0.5], ["Zr", "4h", 0, 0.3329, 0.5], ["Se", "4i", 0.2745, 0, 0.3027], ["Se", "8j", 0.234, 0.1675, 0.697]], "relaxed_in": "r²SCAN+rVV10", "starting_structure": "a calculated one from the Alexandria database"}, "ground_state": {"method": "r²SCAN+rVV10", "program": "dft", "energy_above_hull_meV_per_atom": 0}, "notes_on_the_results": {"notes": ["By their coarse meshes of k-points, the list's energies can be several meV off.", "Spins are opposed in 2/3 of the Mn–Mn pairs at 6.73 Å and in all at 8.02 Å. The spins form alternating (1 1 −1) layers, 5.2 Å apart. With its spins parallel, the net moment is 5.00 μB per formula unit, which counts the spin outside the spheres too.", "This is the lowest state found from six collinear starts. The list's distances and energies, per Mn, are from rougher runs with fewer k-points, on the structure relaxed from parallel spins. With the full k-points, and relaxed only where that promised a gain, this state lies 1.8 meV per Mn below parallel spins. Relaxing this order promised next to no gain, so its structure is the one to which the parallel start relaxed."]}}